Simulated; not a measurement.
{"property": "capture of carriers at a defect's level", "host": "α-Al₂O₃", "formula": "Al2O3", "space_group": "R-3c", "defect": "an interstitial Ni", "symbol": "Ni_i", "level": "(+2/+1)", "series": ["Capture at the levels of Ni_i in α-Al₂O₃", "Capture at the (+2/+1) level of Ni_i in α-Al₂O₃, alone and with a neighbouring defect", "Capture at the (+2/+1) level of interstitials in α-Al₂O₃", "Capture at the (+2/+1) level of interstitial Ni, in several hosts"], "method": "Every value is calculated by DFT, and not measured, in our plane-wave PAW DFT code. Each is under its method's name: the screened hybrid HSE06; DD-r²SCAN, which is r²SCAN with a share of 1/ε∞ = 0.322 of unscreened exact exchange; the middle-range hybrid HISS; or plain r²SCAN, whose gap is too narrow. The cell has 190 sites, on r²SCAN's lattice, with one mean-value k-point and smooth cutoffs centred on 510 eV (HSE06 and HISS) and 540 eV (DD-r²SCAN and r²SCAN). Each charge's start came from a search of many sites, shapes and spins in r²SCAN and HSE06. HSE06 relaxed those starts. To find two states that a downhill path joins, one charge's structure is then given the other charge and relaxed. Each method relaxed both states at those spins, and followed each along the line through the minima, with closed shells kept unpolarised. Lower electronic states were searched for at both minima's structures, and not at the other points. The points take a looser SCF tolerance than the default, which moved a test's energy by under 0.2 meV. Where the carrier leaves its orbital on the defect, the difference of the two curves is extended as a straight line. Levels have Kumagai and Oba's correction (Phys. Rev. B 89, 195205), and count from that method's own band edges. The ions beyond the cell are added, as a second vibration that a point charge displaces, to the relaxation energies, Huang–Rhys factors, light, barriers and cross-sections. Cross-sections follow Alkauskas, Yan and Van de Walle (Phys. Rev. B 90, 075202), on each method's anharmonic curves. All take HSE06's electron–phonon coupling with the bands within 26 meV of the edge, uncorrected for the cell's charge, and a point charge's Sommerfeld factor at HSE06's harmonic mean mass. That analysis is by our own code. There is no spin–orbit coupling, dispersion term, vibrational entropy or narrowing of the gap by vibrations.", "lab_check": {"result": "This kind missed most of the marks that were set before it was compared with measurements. Only its levels passed. The figures are HSE06's, mostly for Si, Ge and GaN, and no gate oxide or silicon nitride was checked.", "levels": "Passed in HSE06 and DD-r²SCAN, and missed in the other two. 55 of 57 were found, and missed by 0.13 eV on average (10% of the gap), and by up to 0.67. DD-r²SCAN's missed by 0.13, HISS's by 0.18 and r²SCAN's by 0.28. Differences within a host missed by 0.14 eV, which is 90% of their mean size, though those over 0.2 eV had the right sign in 93% of pairs. The only three in oxides (Ga₂O₃ and ZnO) were all about 0.4 eV too shallow (34 to 71% of their depth). HSE06's gaps of GaN and AlN are 8% too narrow, and the other hybrids' 5 to 16% too wide. Oxides' gaps may be further off.", "relaxation_energies": "Missed. 20 were too large by 0.17 eV on average (53% of the measured mean), as an offset and not a factor, and the other hybrids' were larger still. In GaN about 0.07 eV of that comes from how the measured ones are defined. Changes within a host were good to 28%, and those over 0.1 eV had the right sign in 96% of pairs. Ten phonon energies were 37% too low, largely as they leave out the ions beyond the cell.", "light": "Missed. All 16 energies were too low, by 0.45 eV on average (17%; DD-r²SCAN's missed by 12% and HISS's by 11%) and by up to 1.3 in ZnO, though changes over 0.2 eV within a host all had the right sign. Ten widths in GaN were within 11% on average, but their order was unreliable.", "cross_sections": "Missed badly. 30 of 44 got a value. The 16 that release under three times their relaxation energy were off by a median factor of 10, and by up to 10⁵. The other 14 were off by a median factor of about 6,000, and by up to 10¹⁰ or more, nearly all too low, as were all 7 at attractive centres.", "barriers": "Missed. The cross-sections' own had a value for only 11, which missed by 0.02 eV on average, or as much as their size. Of the 16 classical barriers on the curves, 8 were under 0.1 eV, and the rest were 0.12 to 2.3 eV. So a high barrier or a small cross-section here doesn't show that the real capture is slow."}, "known_error": "A random sample, of 69 levels of 25 defects, was repeated in HSE06 in a cell about twice as large, at one k-point. In gaps over 2 eV the levels moved by 0.3% of the gap on average, the relaxation energies by 1.5% of their mean and the barriers by 5% of theirs. In narrower gaps those were 1.3%, 7% and 27%, the last mostly in a few cases. Cross-sections typically moved under twofold, but at worst by over 10⁵ (in Ge). By the later, fuller set of those repeats, about one in nine distances between the minima, and one in seven Huang–Rhys factors, moved by 10% or more. Searching 26 crossings in all coordinates changed their barriers by about 20% of their mean, and lowered 5 by over 0.1 eV. In a small cell, VASP's HSE06 repeated 172 sums of the two relaxation energies to 0.3% of their mean in the wider gaps, and to 0.5% in the narrower. In one more it ended in another electronic state, and was 55% higher. A barrier that rests on an extended curve is rough. Searching 47 defects again, with three times the random moves, found a state that was over 0.1 eV lower at 5 of their 154 stable charges (3%), all in oxides.", "definitions": "Q is the mass-weighted distance along the straight line from the higher charge's minimum (x = 0) to the lower's (x = 1). A charge's relaxation energy is its energy at the other's structure above its own minimum. Its phonon energy is from the cell's curvature along Q about that minimum, and its Huang–Rhys factor counts the phonons in its relaxation. A barrier on the curves is the least classical energy at which the two states meet, with the carrier at its band's edge. Tunnelling or a crossing off the line can make a real activation energy far lower, and a repulsive centre's field adds to it. Marcus's is (released − λ)²/4λ, for the mean relaxation energy λ, where the two are within twofold. A capture is inverted if it releases more than the final charge's relaxation energy. Light's energies are vertical ones, between the level and that band's edge. They're given where they lie in the gap and both charges keep the carrier on the defect, and don't show that it glows. A width is at half height, for a Gaussian. It takes one vibration along the line for all those in the cell, and so is narrower than they would give wherever soft and stiff ones both take part. A cross-section is for direct capture by many phonons alone, into one final structure, and is the coefficient over √(3kT/m), with the density-of-states mass. It leaves out capture through excited or hydrogen-like states, other vibrations, Auger capture and light, so a real one can be far larger. The carrier is taken to be in its band, though many oxides trap holes by themselves. A host's atom between the sites, with an empty site beside it, has sometimes just swung aside by about 1 Å, with its bonds whole. A small v is a vacancy.", "band_gap_eV": {"HSE06": 8.11, "DD-r²SCAN": 10.15, "HISS": 9.45, "r²SCAN": 7.15}, "level_above_valence_band_eV": {"HSE06": 4.48, "DD-r²SCAN": 6.02, "HISS": 5.09, "r²SCAN": 3.84}, "distance_between_the_minima_u½Å": {"HSE06": 1.43, "DD-r²SCAN": 1.35, "HISS": 1.42, "r²SCAN": 1.48}, "longest_move_of_an_atom_Å": {"HSE06": 0.16, "DD-r²SCAN": 0.12, "HISS": 0.16, "r²SCAN": 0.17}, "part_of_each_relaxation_energy_from_ions_beyond_the_cell_eV": 0.39, "states": [{"charge": 2, "net_spin_μB": 2, "structure_in_HSE06": "One Ni lies between the sites, with 6 O at 1.97 Å and 2 Al at 2.24 Å.", "relaxation_energy_eV": {"HSE06": 1.53, "DD-r²SCAN": 1.59, "HISS": 1.61, "r²SCAN": 1.51}, "phonon_energy_meV": {"HSE06": 70, "DD-r²SCAN": 75, "HISS": 72, "r²SCAN": 67}, "Huang_Rhys_factor": {"HSE06": 20.0, "DD-r²SCAN": 20.0, "HISS": 20.0, "r²SCAN": 20.0}}, {"charge": 1, "net_spin_μB": 1, "structure_in_HSE06": "One Ni lies between the sites, with 6 O at 2.01 to 2.13 Å and 2 Al at 2.18 Å.", "relaxation_energy_eV": {"HSE06": 1.53, "DD-r²SCAN": 1.6, "HISS": 1.61, "r²SCAN": 1.47}, "phonon_energy_meV": {"HSE06": 68, "DD-r²SCAN": 74, "HISS": 71, "r²SCAN": 65}, "Huang_Rhys_factor": {"HSE06": 20.0, "DD-r²SCAN": 20.0, "HISS": 21.0, "r²SCAN": 20.0}}], "electron_capture": {"reaction": "Ni_i(+2) + e⁻ → Ni_i(+1)", "centre": "attractive", "energy_released_eV": {"HSE06": 3.63, "DD-r²SCAN": 4.13, "HISS": 4.35, "r²SCAN": 3.31}, "barrier_rests_on_an_extended_curve_in": "HSE06, DD-r²SCAN, HISS and r²SCAN", "Marcus's_barrier_eV": {"HSE06": 0.72, "DD-r²SCAN": 1.01, "HISS": 1.17, "r²SCAN": 0.56}, "emitted_light_eV": {"HSE06": 2.11, "DD-r²SCAN": 2.53, "HISS": 2.75, "r²SCAN": 1.85}, "its_width_at_0_K_eV": {"HSE06": 0.79, "DD-r²SCAN": 0.86, "HISS": 0.82, "r²SCAN": 0.76}, "absorbed_light_that_frees_the_carrier_eV": {"HSE06": 5.16, "DD-r²SCAN": 5.71, "HISS": 5.97, "r²SCAN": 4.82}, "doubts_on_the_cross_section": "With the coupling at Ni_i(+2) instead, HSE06 gives 6.3e-20 cm². An attractive centre often captures much faster through its hydrogen-like states.", "direct_multiphonon_cross_section_at_300_K_cm²": {"HSE06": 8.6e-19, "DD-r²SCAN": 4.6e-20, "HISS": 1.5e-21, "r²SCAN": 6.9e-18}, "its_range_among_the_hybrids_in_decades": 2.8, "in_HSE06": {"coupling_eV_per_u½Å": 0.075, "coupling_taken_at": "Ni_i(+1)", "Sommerfeld_factor_at_300_K": 20.0, "coefficient_at_300_K_cm³_per_s": 1.6e-11, "cross_section_cm²": {"150 K": 8.9e-19, "450 K": 1.9e-18}, "its_activation_energy_near_300_K_eV": 0.03}}, "hole_capture": {"reaction": "Ni_i(+1) + h⁺ → Ni_i(+2)", "centre": "repulsive", "energy_released_eV": {"HSE06": 4.48, "DD-r²SCAN": 6.02, "HISS": 5.09, "r²SCAN": 3.84}, "barrier_on_the_curves_eV": {"DD-r²SCAN": "over 2.5"}, "Marcus's_barrier_eV": {"HSE06": 1.43, "DD-r²SCAN": "over 2.5", "HISS": 1.88, "r²SCAN": 0.93}, "emitted_light_eV": {"HSE06": 2.95, "DD-r²SCAN": 4.44, "HISS": 3.48, "r²SCAN": 2.33}, "its_width_at_0_K_eV": {"HSE06": 0.81, "DD-r²SCAN": 0.84, "HISS": 0.83, "r²SCAN": 0.79}, "absorbed_light_that_frees_the_carrier_eV": {"HSE06": 6.01, "DD-r²SCAN": 7.62, "HISS": 6.7, "r²SCAN": 5.3}, "doubts_on_the_cross_section": "The coupling along the line is very weak, as it is where symmetry forbids it, so other vibrations, or a band just past the edge, may carry the capture. The coupling is that of one of several orbitals of nearly the same energy, so the carrier's own may differ.", "direct_multiphonon_cross_section_at_300_K_cm²": {"HSE06": "under 1e-24", "DD-r²SCAN": "under 1e-24", "HISS": "under 1e-24", "r²SCAN": "under 1e-24"}, "in_HSE06": {"coupling_eV_per_u½Å": 0.0, "coupling_taken_at": "Ni_i(+2)", "Sommerfeld_factor_at_300_K": 0.0013}}, "agreement_between_methods": {"the_level_lies": {"in the gap's upper half": "HSE06, DD-r²SCAN, HISS and r²SCAN"}, "the_lower_barrier_on_the_curves_is": {"the electron's": "HSE06, DD-r²SCAN, HISS and r²SCAN"}, "the_electron's_capture_is": {"inverted": "HSE06, DD-r²SCAN, HISS and r²SCAN"}, "the_hole's_capture_is": {"inverted": "HSE06, DD-r²SCAN, HISS and r²SCAN"}, "range_of_λ_among_the_hybrids_as_percent_of_its_mean": 5}, "atoms_in_HSE06": {"orbital_that_takes_the_carrier": "By Löwdin's projections at x = 0.5 and one k-point, which can make like atoms differ, it has 79% on Ni1 (mostly d), 6% on O4 (mostly p) and 6% on O5 (mostly p), and 0% on the half of the atoms that is furthest from the defect.", "bonds_and_near_distances_that_change_most_Å_from_+2_to_+1": ["O5–Ni1 1.969 → 2.132", "O4–Ni1 1.969 → 2.132", "Al4–O5 2.034 → 1.913", "Al3–O4 2.034 → 1.913", "Al2–Ni1 2.245 → 2.179", "Al1–Ni1 2.245 → 2.179"], "columns": "atom | place at x = 0, in Å from the defect's middle | move to x = 1, in Å | moments at x = 0 and 1, in μB | Bader charges likewise", "nearest_atoms": ["Ni1 | 0.00 0.00 0.00 | 0.00 0.00 0.00 | 1.60 0.89 | 1.13 0.55", "O1 | -1.62 0.06 1.11 | -0.05 0.02 0.01 | 0.06 0.03 | -1.64 -1.67", "O2 | 0.87 1.38 1.11 | 0.04 0.04 0.00 | 0.06 0.03 | -1.64 -1.67", "O3 | 1.62 -0.06 -1.11 | 0.05 -0.02 -0.01 | 0.06 0.03 | -1.64 -1.67", "O4 | -0.76 1.44 -1.11 | -0.05 0.13 -0.08 | 0.06 -0.01 | -1.64 -1.69", "O5 | 0.76 -1.44 1.11 | 0.05 -0.13 0.08 | 0.06 -0.01 | -1.64 -1.69", "O6 | -0.87 -1.38 -1.11 | -0.04 -0.04 0.00 | 0.06 0.03 | -1.64 -1.67", "Al1 | 0.00 0.00 2.25 | 0.01 -0.03 -0.07 | 0.00 0.00 | 2.58 2.57", "Al2 | 0.00 0.00 -2.25 | -0.01 0.03 0.07 | 0.00 0.00 | 2.58 2.57", "Al3 | 0.01 2.78 -2.43 | -0.02 0.01 0.00 | 0.00 0.00 | 2.59 2.59", "Al4 | -0.01 -2.78 2.43 | 0.02 -0.01 0.00 | 0.00 0.00 | 2.59 2.59"]}, "curves_in_HSE06": {"columns": "x | Q in u½Å | the cell's energy in eV above its own minimum, of Ni_i(+2) | of Ni_i(+1). Brackets mark a point that the curve leaves out, as one charge's electrons are changing their state there or before it, and a dash one that wasn't obtained.", "points": ["-1.41 | -2.01 | 2.617 | –", "-1.05 | -1.50 | 1.412 | –", "-0.70 | -1.00 | 0.610 | –", "-0.35 | -0.49 | 0.146 | (1.907)", "0.00 | 0.00 | 0.000 | 1.132", "0.25 | 0.36 | 0.074 | 0.643", "0.50 | 0.71 | 0.291 | 0.286", "0.75 | 1.07 | 0.647 | 0.071", "1.00 | 1.43 | 1.138 | 0.000", "1.35 | 1.92 | 2.048 | 0.140", "1.73 | 2.46 | 3.302 | 0.600", "2.11 | 3.00 | 4.869 | 1.401", "2.51 | 3.57 | 6.809 | 2.602"]}, "host_crystal": {"primitive_cell_Å": ["-4.7596 0.0000 0.0000", "2.3798 -4.1219 0.0000", "-2.3798 1.3740 4.3321"], "supercell_matrix": [[-2, -3, -1], [0, 2, -1], [3, 0, -1]], "nearest_image_Å": 12.7, "means_over_directions_in_r²SCAN": {"optical_permittivity": 3.1, "static_permittivity": 10.1, "mean_longitudinal_optical_phonon_meV": 108}, "masses_of_one_band_and_valley_in_HSE06": {"electron": {"density_of_states": 0.38, "harmonic_mean": 0.38}, "hole": {"density_of_states": 2.1, "harmonic_mean": 0.9}}}, "run_times": ["HSE06 relaxation and search for lower electronic states in our DFT code, 3 runs (191 atoms): 20 to 43 s each on one H100.", "HSE06 in our DFT code: both charges' relaxations, the points of both curves, and the searches for lower electronic states (191 atoms): 202 s on one H100.", "HSE06 relaxation of the perfect supercell, and band edges in the primitive cell, in our DFT code (190 atoms): 22 s on one H200.", "HSE06 electron–phonon couplings with the band edges in our DFT code (191 atoms): 145 s on one H100.", "DD-r²SCAN in our DFT code: both charges' relaxations, the points of both curves, and the searches for lower electronic states (191 atoms): 306 s on one H100.", "DD-r²SCAN relaxation of the perfect supercell, and band edges in the primitive cell, in our DFT code (190 atoms): 14 s on one H200.", "HISS in our DFT code: both charges' relaxations, the points of both curves, and the searches for lower electronic states (191 atoms): 257 s on one H100.", "HISS relaxation of the perfect supercell, and band edges in the primitive cell, in our DFT code (190 atoms): 28 s on one H200.", "r²SCAN in our DFT code: both charges' relaxations, the points of both curves, and the searches for lower electronic states (191 atoms): 969 s on 32 vCPUs (AMD EPYC 9755).", "r²SCAN relaxation of the perfect supercell, and band edges in the primitive cell, in our DFT code (190 atoms): 12 s on 32 vCPUs (AMD EPYC)."]}